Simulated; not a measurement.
{"formula": "NaEuCu2F8", "space_group": "I422", "property": "lattice thermal conductivity", "of": {"temperature_K": 600}, "method": {"name": "the phonons' Boltzmann equation with three-phonon, four-phonon and isotope scattering but none by spins, and wave-like tunnelling between branches, on forces from r²SCAN", "program": "The DFT code, phono3py 4.13 and FourPhonon 1.3, with our own scripts for the force constants", "known_error": "In our tests near 300 K, some in PBEsol, crystals that were too anharmonic for this method or had imaginary modes came out at 0.3 to 4 times the measured value."}, "notes": ["The crystal is taken as perfectly ordered, and any mixing of its elements on one kind of site, as in a solid solution, would usually lower the conductivity, and greatly if their masses differ widely.", "The forces are those of the ferromagnetic state that was calculated, at 0 K. Heat that the spins carry is left out, and so is their scattering of phonons. That scattering would lower the lattice's part, above all where the spins are disordered. In our test at 300 K, MnF₂, MnO and MnTe, and NiO and Fe₂O₃ with a U, came out at 0.7 to 1.4 times their measured conductivities, but Cr₂O₃ at 3.4 times.", "Wavevectors q are in the reciprocal axes of the conventional cell.", "The remaining notes are on the crystal's structure and ground state.", "r²SCAN puts Eu's filled 4f levels too high, which narrows the gap of a compound of divalent Eu or closes it, and its volume can be 5% too small. It also binds trivalent Eu too weakly, by about 0.6 eV for each Eu atom beyond its usual error, in our test against measurement.", "Beside the open 4f shell of trivalent Ce, Eu or Yb, the gap in r²SCAN usually opens at the 4f levels, and was 4 to 8 times too narrow in our tests on five oxides.", "r²SCAN can choose the wrong magnetic order, or give one to a crystal that really has none."], "caution": "Some of these results are doubtful; see the notes after them.", "structure": {"cell": {"a": 5.397, "c": 10.355}, "sites": [["Na", "2a", 0, 0, 0], ["Eu", "2b", 0, 0, 0.5], ["Cu", "4d", 0, 0.5, 0.25], ["F", "16k", 0.1728, 0.3157, 0.6236]], "relaxed_in": "r²SCAN", "starting_structure": "a calculated one from the Materials Project"}, "values": {"conductivity_W_per_m_K": null}, "ground_state": {"method": "r²SCAN", "program": "dft", "energy_above_hull_meV_per_atom": 0, "magnetic_order": "ferromagnetic"}, "notes_on_the_results": {"notes": ["The conductivity isn't settled, since at 600 K the calculated widths of its phonons are on average 10.1% of their frequencies, and we trust this perturbation theory only up to 8%. The fitted force constants give no imaginary phonon.", "The solution itself came to 1.28 W/(m K), as a mean over directions. That and the figures below may be far off, and count as no values. In our tests, crystals that were too anharmonic mostly came out at 0.4 to 0.9 times their measured conductivities, but CuI at 4 times. The force constants were fitted to the forces in 118 randomly displaced supercells, with Born charges found by perturbation theory with PBEsol+U, on the crystal as relaxed in that, with a U of 7 eV on Cu and 8.8 eV on Eu.", "By direction, the solution came to 1.18 W/(m K) in the plane of a and b, and 1.47 along c.", "The heat capacity is 3.17 MJ/(m³ K). In displacements as large as classical thermal motion's, the cubic forces are 29% of the harmonic ones. The strongest bonds set that figure, which says little of a loosely held atom. Over all the modes, most of which carry little heat, the phonons' widths are on average 10.1% of their frequencies. Four-phonon collisions make 26% of the scattering of those that carry the heat.", "Half of the heat is carried by phonons below 48 cm⁻¹, and nine tenths below 158, in a spectrum that reaches 559 and whose widest gap runs from 415 to 459. Half is carried by free paths of over 7.3 nm, in modes that hold 0.61% of the heat capacity. Half is carried by phonons that are faster than 2.3 km/s, and half by those that live longer than 3.0 ps. These medians follow whichever modes still carry the heat, so more scattering can raise them.", "By frequency, in steps of 50 cm⁻¹ from zero, the shares of the heat are 52, 29, 8, 2, 3 and 2%, with 4% above 300. By branch, counted from the lowest at each wavevector, the first 6 carry 19, 38, 21, 2, 2 and 1%, and the other 30 together 17%.", "These are the 8 modes with the largest shares of the heat on this mesh of 810 wavevectors, each with its number of equivalent wavevectors, its frequency, speed and lifetime, and their joint share: branch 2 at q = (1/9, 0, 1/5), ×8, 26 cm⁻¹, 2.7 km/s, 14 ps, 5.6%; branch 3 at q = (0, 0, 1/5), ×2, 36 cm⁻¹, 5.5 km/s, 9.1 ps, 4.2%; branch 3 at q = (1/9, 0, 1/5), ×8, 44 cm⁻¹, 4.6 km/s, 3.5 ps, 4.0%; branch 3 at q = (1/9, 0, 0), ×4, 30 cm⁻¹, 4.2 km/s, 5.7 ps, 3.5%; branch 1 at q = (1/9, 0, 0), ×4, 17 cm⁻¹, 2.4 km/s, 16 ps, 3.2%; branch 2 at q = (1/9, 1/9, 1/5), ×8, 31 cm⁻¹, 2.6 km/s, 9.4 ps, 3.1%; branch 2 at q = (1/9, 0, 0), ×4, 18 cm⁻¹, 2.6 km/s, 12 ps, 2.8%; branch 2 at q = (1/9, 1/9, 0), ×4, 24 cm⁻¹, 2.5 km/s, 12 ps, 2.1%. The modes nearest Γ also stand for the longer waves that the mesh misses, so their shares, and those of the lowest frequencies, depend on the mesh. The four-phonon rates are sampled at random, so the lifetime and share of a mode that is scattered mostly that way can be far off.", "It would be 23% higher without four-phonon scattering, the same with one isotope of each element, and the same by relaxation times, which treat every collision as resisting the flow. Tunnelling between modes gives 41% of it, or 0.52 W/(m K), which is left out of the shares of the heat above. Our own correction for the longest sound waves, which phono3py's mesh samples poorly, gives 8% of the conductivity. In grains of 100 nm, whose walls scatter every phonon, it is 1.18 W/(m K), or 92% as much. That includes 0.52 W/(m K) of tunnelling, which was calculated again with the walls' scattering added to the modes' widths. Of the heat in those grains, tunnelling aside, half is carried below 52 cm⁻¹ and nine tenths below 206, and the lowest three branches carry 75%. With tunnelling, the conductivity within such a grain is 1.10 W/(m K) along a, 1.10 along b and 1.35 along c. Tunnelling isn't calculated again for the mean values without four-phonon scattering and with one isotope of each element, but is held at 0.52 W/(m K).", "By the fitted force constants, the lowest optical mode at Γ is 74 cm⁻¹, moving the atoms mostly along c, with 61% of its kinetic energy on F and 39% on Cu; and the lowest mode of the waves that double the cell, at the zone-boundary point q = (0, 0, 1), is 27 cm⁻¹, moving the atoms mostly perpendicular to c, with 64% of its kinetic energy on F and 27% on Eu. Under 40 cm⁻¹ the fit can be off by tens of cm⁻¹, and can hide a weak instability. A mode can be low because its atoms are heavy, so these shares needn't show which atom is held most loosely.", "At 600 K its phonons are strongly damped. Heat then also shifts their frequencies, which is left out, and can change the value by a third or more.", "A separate calculation of its harmonic spectrum, by frozen waves, found no imaginary mode at its own wavevectors.", "The remaining notes are on the crystal's structure and ground state.", "Its Eu has a moment of about 6 μB, which marks it as trivalent, or nearly so. The real trivalent ion has no moment in its ground state, since its orbital moment, which is left out here, cancels its spin. r²SCAN also puts its one empty majority-spin 4f level at or just above the Fermi level, which closes any real gap or makes it far too narrow."]}, "run_times": {"this_property": ["Drawing of randomly displaced supercells: 2 s on 4 vCPUs (Intel Xeon).", "r²SCAN single point, 122 runs (spin-polarised): from 12 s (36 atoms, 12 k-points) to 74 s (60 atoms, 12 k-points) on 16 vCPUs, summing to 65 min.", "PBEsol+U single point, 5 runs (12 atoms, spin-polarised): from 12 s (245 k-points) to 15 s (32 k-points, light settings) on 4 vCPUs, summing to 69 s.", "PBEsol+U search for the lowest filling of the orbitals, 2 runs (12 atoms, 16 k-points, spin-polarised, light settings): 11 to 98 s each on 4 vCPUs (Intel Xeon).", "PBEsol+U relaxation (12 atoms, 75 k-points, spin-polarised, 6 steps): 12 s on 4 vCPUs (AMD EPYC).", "PBEsol+U single point with band energies, 3 runs (12 atoms, 245 k-points, spin-polarised): from 44 s (bands at 24 k-points) to 90 s (bands at 63 k-points) on 4 vCPUs (Intel Xeon), summing to 3.0 min.", "PBEsol+U DFPT permittivity and Born charges with their ground state (12 atoms, 75 k-points, spin-polarised): 75 s on 16 vCPUs (AMD EPYC).", "phono3py and FourPhonon, phonon Boltzmann transport with three-phonon scattering and randomly sampled four-phonon processes, after a fit of force constants to given forces (12 atoms, 810 three-phonon q-points): 5.5 min on 16 vCPUs (AMD EPYC).", "Together these used 19 vCPU-hours."]}}